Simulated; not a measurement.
{"formula": "CoRuZnSn", "space_group": "F-43m", "property": "magnetic moments under pressure", "method": {"name": "r²SCAN, from cells of slightly less and more volume with the shape and atoms relaxed, at 0 K", "program": "dft", "known_error": "In our tests of r²SCAN on three strongly magnetic metals, the net moment's fall with pressure was within 12% of the measured one in two of them, but three times too small in YFe₂, and in 29 crystals whose d ln m/d ln V was 1 or more, another meta-GGA found no magnetic order in half, and typically differed by a factor of two in the rest."}, "notes": ["The values leave out spin–orbit coupling.", "The remaining notes are on the crystal's structure and ground state.", "r²SCAN puts the magnetic metals Cr, Fe and Co too low in energy beside many of their compounds, so one that has been made can seem unstable, most of all where that element is among its competing phases."], "caution": "The crystal's structure or ground state is in some doubt; see the notes after the results.", "structure": {"cell": {"a": 6.116}, "sites": [["Co", "4a", 0, 0, 0], ["Ru", "4b", 0.5, 0.5, 0.5], ["Zn", "4c", 0.25, 0.25, 0.25], ["Sn", "4d", 0.75, 0.75, 0.75]], "relaxed_in": "r²SCAN", "starting_structure": "a calculated one from the Open Quantum Materials Database"}, "values": {"log_moment_slope_with_log_volume": 2.57, "hydrostatic_bulk_modulus_GPa": 162}, "ground_state": {"method": "r²SCAN", "program": "dft", "energy_above_hull_meV_per_atom": 127, "magnetic_order": "antiferromagnetic"}, "notes_on_the_results": {"notes": ["With 2% less and more volume (steps of 0.02 in ln V), and the shape and atoms relaxed, in the same magnetic order, the pressure changes by +3.40 and −3.09 GPa, which is a bulk modulus of 162 GPa.", "The integral of the spin density's size, which is 0.39 μB per atom, changes by −5.36% when squeezed and by +4.92% when stretched, so d ln m/d ln V is 2.57.", "The remaining notes are on the crystal's structure and ground state.", "Only some starts reach its moments, and DFT often gives such a metal moments that the real one lacks, so this one's may not be real."]}, "run_times": {"this_property": ["r²SCAN relaxation in a fixed cell, 5 runs (8 atoms, 864 k-points, spin-polarised): from 20 s (1 step) to 38 s (3 steps) on 16 vCPUs (Intel Xeon), summing to 2.4 min."]}}